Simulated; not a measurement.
{"formula": "Ba2CaNi3F12", "space_group": "R-3m", "property": "orbital make-up of the electronic states", "method": {"name": "r²SCAN+U (U = 2.4 eV on Ni), with Löwdin's projections of the states", "program": "our DFT code", "known_error": "In our tests on eleven compounds of Cr to Ni, VASP's U, which acts on other orbitals than our DFT code's, gave the d states 1 to 9 points more of the valence edge, in one made the lowest empty state another band's, and moved the d states' centre up by up to 0.4 eV and the anion's p down by up to 0.6 in the five where those were compared, while another choice of orbitals often changes a share by 10 to 60% of itself."}, "notes": ["Our DFT code projects the states on free atoms' orbitals, made orthogonal by Löwdin's method, and our own script averages over energy, so counts and shares are approximate.", "A shell's centre is the mean energy of the middle 80% of its filled states, over all its element's atoms, and its marks are the means around their 10% and 90% points. Its count includes its share of the bonds, so a formally empty shell has one too.", "What a shell has below the lowest energy that is counted, as in the 2s bands of N, O and F, is left out, so its count can be short.", "Energies are from the valence-band top, and states are counted down to −12 eV, or −17 for Ba 5p. A shell may have gaps between its marks, so its centre is a mean and needn't be a level. Weight in a distant band can pull a mark far out, and the centre too.", "The U lowers the filled states of the shell that it acts on and raises the empty ones, so these figures depend on its size.", "The shares of the highest filled and the lowest empty state are means over any states that are degenerate with them. Those within 0.3 eV can differ, since a flatter band nearby can outweigh that state.", "The rest of the states lies in shells that aren't named, such as most elements' outer s, or in no orbital, as between the atoms. Most metals' empty p shells aren't projected on, so their neighbours' counts and shares take in part of that weight.", "The empty d shells of Ba and Ca are projected on for the shares, and not for the counts.", "The d shells of Ba and Ca are wide enough to take in part of the neighbours' states, so their weight in the filled states can be too high.", "These states are calculated without spin–orbit coupling, which would split Ba 5p.", "The remaining notes are on the crystal's structure and ground state.", "In our tests on five chlorides and bromides, the gap in r²SCAN with a U was up to 1.5 eV too narrow. We have tested no fluoride, whose gap may be several eV too narrow.", "r²SCAN+U can choose the wrong magnetic order, or give one to a crystal that really has none."], "caution": "The crystal's structure or ground state is in some doubt; see the notes after the results.", "values": {"filled_shells": {"Ba 5p": {"electrons_per_atom": 5.9, "centre_eV": -10.48, "lower_mark_eV": -10.8, "upper_mark_eV": -9.5}, "Ni 3d": {"electrons_per_atom": 8.1, "centre_eV": -1.73, "lower_mark_eV": -4.9, "upper_mark_eV": -0.4}, "F 2p": {"electrons_per_atom": 5.8, "centre_eV": -3.08, "lower_mark_eV": -4.9, "upper_mark_eV": -1.4}}, "shares_within_0.3_eV_of_the_valence_band_top_percent": {"Ni 3d": 62, "F 2p": 36, "the rest": 1}, "shares_within_0.3_eV_of_the_conduction_band_bottom_percent": {"Ni 3d": 87, "F 2p": 8, "Ba 5d": 2, "the rest": 3}, "shares_of_the_highest_filled_state_percent": {"Ni 3d": 51, "F 2p": 48, "the rest": 1}, "shares_of_the_lowest_empty_state_percent": {"Ni 3d": 90, "F 2p": 5, "Ba 5d": 2, "Ca 3d": 1, "the rest": 3}, "other_spins_edge_below_the_valence_band_top_eV": 0.17, "other_spins_edge_above_the_conduction_band_bottom_eV": 0.19, "top_and_bottom_have_opposite_spins": true}, "structure": {"cell": {"a": 7.212, "c": 16.777}, "sites": [["Ba", "6c", 0, 0, 0.3883], ["Ca", "3a", 0, 0, 0], ["Ni", "9d", 0.5, 0, 0.5], ["F", "18h", 0.1375, 0.8625, 0.1411], ["F", "18h", 0.1486, 0.8514, 0.7141]], "relaxed_in": "r²SCAN+U (U = 2.4 eV on Ni)", "starting_structure": "a calculated one from the Alexandria database"}, "ground_state": {"method": "r²SCAN+U", "program": "our DFT code", "energy_above_hull_meV_per_atom": 92, "magnetic_order": "ferrimagnetic", "kind_of_order_is_decided_in_this_method": false}, "notes_on_the_results": {"notes": ["The highest energy at which Ba 5p holds most of the states is −10.26 eV, and the next band begins 4.15 eV above that.", "The remaining notes are on the crystal's structure and ground state.", "The magnetic order is undecided, since the lowest states are too close to rank with confidence."]}, "run_times": {"this_property": ["Our DFT code, r²SCAN+U single point with density of states, 2 runs (18 atoms, 5×5×5 k-mesh, 10×10×10 k-mesh for the density of states, spin-polarised): 1.7 min each on 16 vCPUs (AMD EPYC).", "Of these, the runs added for the analysis of the shells (methods run: r²SCAN+U) used 27 vCPU-minutes.", "Of these, the runs added for the analysis of the band edges (methods run: r²SCAN+U) used 27 vCPU-minutes.", "A calculation may also rest on runs that weren't added for it."]}}